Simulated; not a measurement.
{"formula": "Na2CuNiF6", "space_group": "P2_1/c", "property": "effective masses", "method": {"name": "r²SCAN+U without spin–orbit coupling or phonons, as the bare bands' conductivity masses, averaged over each edge's carriers at 300 K", "program": "The DFT code and BoltzTraP2 26.3.1"}, "notes": ["A carrier's mass is the harmonic mean over directions.", "The distance to the next band is the least at one k-point, among the states within 0.1 eV of the edge.", "The moments are held in their order, which a real crystal may have lost at 300 K. Another order, even of nearly the same energy, can halve or double a heavy mass.", "Values are capped at 50 mₑ. A heavier mass is only rough, and the interpolation's noise can make it far too light.", "These masses can depend strongly on the U, and with the same U two codes differed by a quarter in one of our tests. Real carriers in such a crystal may hop as small polarons, which are left out.", "Coordinates of k are in the reciprocal axes of the conventional cell.", "The remaining notes are on the crystal's structure and ground state.", "r²SCAN+U can choose the wrong magnetic order, or give one to a crystal that really has none."], "caution": "Some of these results are doubtful; see the notes after them.", "structure": {"cell": {"a": 5.23, "b": 5.435, "c": 9.53, "beta": 122.14}, "sites": [["Na", "4e", 0.2237, 0.0582, 0.745], ["Cu", "2a", 0, 0, 0], ["Ni", "2d", 0.5, 0, 0.5], ["F", "4e", 0.1396, 0.2092, 0.4472], ["F", "4e", 0.2324, 0.6991, 0.4385], ["F", "4e", 0.3756, 0.0409, 0.2674]], "relaxed_in": "r²SCAN+U (U = 2.4 eV on Ni)", "starting_structure": "a calculated one from the Alexandria database"}, "values": {"electron_mass_mₑ": 11, "electron_masses_by_direction_mₑ": {"along b": 4.0, "along a": 30, "normal to the ab plane": "over 50"}, "electron_density_of_states_mass_mₑ": 17, "effective_density_of_conduction_states_at_300_K_per_cm3": 1.8e+21, "conduction_bottom_at": "zone-boundary point k = (0, 0.5, 0.5)", "distance_to_the_next_conduction_band_of_its_spin_eV": 2.55, "hole_mass_mₑ": 20, "hole_masses_by_direction_mₑ": {"normal to the ab plane": 14, "along b": 21, "along a": 30}, "hole_density_of_states_mass_mₑ": 11, "effective_density_of_valence_states_at_300_K_per_cm3": 9.3e+20, "valence_top_at": "zone-boundary point k = (0.5, 0.5, 0)", "distance_to_the_next_valence_band_of_its_spin_eV": 0.45}, "ground_state": {"method": "r²SCAN+U", "program": "dft", "energy_above_hull_meV_per_atom": 10, "magnetic_order": "antiferromagnetic"}, "notes_on_the_results": {"notes": ["The conduction band comes within 0.02 eV of its bottom at the zone-boundary point k = (0.5, 0.5, 0) too.", "Electrons, whose edge lies at the zone-boundary point k = (0, 0.5, 0.5): 3.98 mₑ along b, 30.4 along a and 1000 normal to the ab plane, with a harmonic mean of 10.5. Their band comes within 0.02 eV of that edge at the zone-boundary point k = (0.5, 0.5, 0), where the gap counts as direct. Their density-of-states mass, with all bands and valleys, is 17.3 mₑ. At the edge's own wavevector, the next band of its spin lies 2.69 eV higher. Among the states within 0.1 eV of the edge, that vertical distance falls to about 2.55 eV.", "HSE06 puts the conduction bottom at zone-boundary point k = (0.5, 0.5, −0.5), so the electrons' masses may differ from these.", "HSE06 puts the valence top at Γ, so the holes' masses may differ from these.", "The gap of these bands, 1.32 eV, is well under HSE06's, 4.27, but HSE06 can overstate the gaps of such compounds, so either may be the nearer.", "The remaining notes are on the crystal's structure and ground state.", "The crystal has moments on Cu, which has no U, and in our tests on such compounds the gap in r²SCAN+U was typically a third of HSE06's."], "on_the_method": {"known_error": "We have no test on magnets or on bands as narrow as its electrons' and holes', whose masses depend strongly on the functional and the U, and whose real carriers often hop as small polarons."}}, "run_times": {"this_property": ["r²SCAN+U single point with band energies, 6 runs (20 atoms, 168 k-points, spin-polarised): from 12 s (bands at 1 k-point) to 89 s (bands at 303 k-points) on 16 vCPUs, summing to 6.0 min.", "BoltzTraP2, band interpolation and Boltzmann transport (20 atoms, 4 bands, 597 irreducible k-points): 11 s on 4 vCPUs (AMD EPYC).", "Together these used 96 vCPU-minutes."]}}